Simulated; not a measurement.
{"formula": "Mg6AgSn", "space_group": "P4/mmm", "property": "Mössbauer parameters", "of": {"nucleus": "119Sn"}, "method": {"name": "r²SCAN", "program": "dft", "known_error": "In our tests its isomer shifts missed 27 measured ones by 0.12 mm/s on average, and its splittings were typically a quarter off, and too large for tin(II)."}, "notes": ["The parameters are for atoms at rest. Velocities are for the γ ray of 23.87 keV. The splitting has the sign of eQVzz, for the excited level's tabulated quadrupole moment Q of −132 mb (Stone, IAEA, INDC(NDS)-0833, 2021).", "The isomer shift is against CaSnO₃ or SnO₂, from the density at the nucleus by a straight line that is fitted to the measured shifts of 27 sites. How well it ranks similar crystals hasn't been tested.", "Spin–orbit coupling is left out, which can move the gradients at and beside Sn. In our tests it moved some heavy elements' by next to nothing, and Bi's in Bi₂Se₃ by over half."], "structure": {"cell": {"a": 4.366, "c": 8.833}, "sites": [["Mg", "1a", 0, 0, 0], ["Mg", "1b", 0, 0, 0.5], ["Mg", "4i", 0, 0.5, 0.2394], ["Ag", "1c", 0.5, 0.5, 0], ["Sn", "1d", 0.5, 0.5, 0.5]], "relaxed_in": "r²SCAN", "starting_structure": "a calculated one from the Alexandria database"}, "values": {"sites": {"Sn": {"isomer_shift_mm_per_s": 2.08, "quadrupole_splitting_mm_per_s": -0.62, "Vzz_1e21_V_per_m2": 7.45, "asymmetry": 0, "Vzz_axis": "along c"}}}, "ground_state": {"method": "r²SCAN", "program": "dft", "energy_above_hull_meV_per_atom": 66, "magnetic_order": "none"}, "notes_on_the_results": {"notes": ["By Löwdin's projections, Sn's valence shell holds 1.82 s and 4.24 p electrons, of which the p orbital along the axis of Vzz holds 1.37 electrons, and the two across it 1.44 each on average. These counts move charge from anions to cations, so they compare only between sites with like neighbours, and to about 0.03 electron. In our tests an imbalance of under 0.2 electron followed the gradient poorly. In a few test crystals an s electron was worth about +3.6 mm/s of shift, and a p electron −0.4."]}, "run_times": {"this_property": ["r²SCAN single point with electric field gradients (8 atoms, 2,366 k-points): 10 s on 16 vCPUs (AMD EPYC).", "r²SCAN single point with electric field gradients (8 atoms, 1,152 k-points): 25 s on 4 vCPUs (Intel Xeon).", "r²SCAN single point (8 atoms, 512 k-points): 15 s on 4 vCPUs (AMD EPYC).", "Together these used 5.3 vCPU-minutes."]}}